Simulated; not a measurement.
{"formula": "SrSnP", "space_group": "P4/nmm", "property": "Seebeck coefficient against doping and temperature", "of": {"carriers": "holes"}, "method": {"name": "Boltzmann equation at a constant relaxation time, on r²SCAN's bands with spin–orbit coupling and without rVV10", "program": "The DFT code and BoltzTraP2 26.3.1", "known_error": "In our tests on six undoped semimetals at 300 K, it had the wrong sign in four, and missed the measured coefficients by 9 to 177 μV/K. In later tests with the DFT code on ScAs and WSi₂, whose bands overlap by over 1 eV, it had the right signs, and missed their small coefficients by up to 7 μV/K. Our only test on a doped crystal whose bands overlap by over 0.1 eV in r²SCAN was Cu₃SbSe₄, which is really a semiconductor, and there it missed measured coefficients by up to 340 μV/K. Our checks add no k-points between the lines that a note describes, so a value can occasionally be off by several times what they show, above all where many bands cross near an edge, as in a supercell."}, "notes": ["Each mass is that of one parabolic band with as many holes and the same conductivity or Seebeck coefficient. Those are of the holes alone, and count the undoped crystal's own among them. The Seebeck mass is null where no such band was found.", "The values without an axis are for grains of all orientations side by side.", "While one sign of carrier conducts, the coefficient depends on how the relaxation time changes with energy, and not on its length. The second set of values has scattering in proportion to the density of states, which in doped crystals missed measurements by more, nearly always falling short, and sometimes had the wrong sign. Among undoped semimetals it had the measured sign in CoSi, NbP, NbAs, TaAs and ScAs, but on r²SCAN's bands not in Fe₂VAl.", "Doping only moves the Fermi level in the static crystal's bands, which is crude at 10²¹ per cm³. Phonon drag and polarons are left out, and whether the crystal can be so doped or so heated isn't calculated."], "caution": "Some of these results are doubtful; see the notes after them.", "structure": {"origin_choice": 2, "cell": {"a": 4.356, "c": 8.938}, "sites": [["Sr", "2c", 0.25, 0.25, 0.1675], ["Sn", "2c", 0.25, 0.25, 0.5517], ["P", "2c", 0.25, 0.25, 0.8264]], "relaxed_in": "r²SCAN+rVV10", "starting_structure": "a calculated one from the Materials Project"}, "values": {"net_doping_per_cm3": [1e+18, 1e+19, 1e+20, 1e+21], "seebeck_coefficient_microvolt_per_K": {"300 K": [-2, -2, -3, -5], "600 K": [-6, -6, -6, -9], "900 K": [-9, -9, -9, -13]}, "seebeck_coefficient_with_scattering_by_density_of_states_microvolt_per_K": {"300 K": [-6, -6, -7, -2], "600 K": [-8, -8, -8, -8], "900 K": [-13, -13, -13, -14]}, "seebeck_coefficient_by_axis_microvolt_per_K": {"a": {"300 K": [-3, -3, -3, -5], "600 K": [-7, -7, -7, -11], "900 K": [-11, -11, -12, -16]}, "c": {"300 K": [6, 6, 5, 2], "600 K": [11, 11, 11, 8], "900 K": [20, 19, 19, 17]}}, "conductivity_over_relaxation_time_1e18_per_ohm_m_s": {"300 K": [340, 340, 340, 320], "600 K": [340, 340, 340, 320], "900 K": [330, 330, 330, 320]}, "conductivity_over_relaxation_time_by_axis_1e18_per_ohm_m_s": {"a": {"300 K": [470, 470, 470, 450], "600 K": [470, 470, 470, 440], "900 K": [470, 470, 470, 440]}, "c": {"300 K": [71, 71, 72, 74], "600 K": [70, 70, 70, 74], "900 K": [69, 69, 70, 75]}}, "undoped_seebeck_coefficient_microvolt_per_K": {"300 K": -2, "600 K": -6, "900 K": -9}, "undoped_seebeck_coefficient_with_scattering_by_density_of_states_microvolt_per_K": {"300 K": -6, "600 K": -8, "900 K": -13}, "undoped_seebeck_coefficient_by_axis_microvolt_per_K": {"a": {"300 K": -3, "600 K": -7, "900 K": -11}, "c": {"300 K": 6, "600 K": 11, "900 K": 20}}, "undoped_conductivity_over_relaxation_time_1e18_per_ohm_m_s": {"300 K": 340, "600 K": 340, "900 K": 330}, "undoped_conductivity_over_relaxation_time_by_axis_1e18_per_ohm_m_s": {"a": {"300 K": 470, "600 K": 470, "900 K": 470}, "c": {"300 K": 71, "600 K": 70, "900 K": 69}}, "undoped_carriers_of_each_sign_per_cm3": {"300 K": 3.4e+21, "600 K": 3.4e+21, "900 K": 3.4e+21}, "fermi_level_below_the_valence_band_top_eV": {"300 K": [1.54, 1.54, 1.55, 1.64], "600 K": [1.54, 1.54, 1.55, 1.64], "900 K": [1.54, 1.54, 1.55, 1.64]}, "conductivity_mass_in_electron_masses": {"300 K": [0.56, 0.56, 0.57, 0.7], "600 K": [0.57, 0.57, 0.58, 0.71], "900 K": [0.58, 0.58, 0.59, 0.73]}, "seebeck_mass_in_electron_masses": {"300 K": [null, null, null, null], "600 K": [null, null, null, null], "900 K": [null, null, null, null]}, "overlap_of_these_bands_eV": 3.02}, "ground_state": {"method": "r²SCAN+rVV10", "program": "dft", "energy_above_hull_meV_per_atom": 0, "magnetic_order": "none"}, "notes_on_the_results": {"notes": ["The undoped crystal's own electrons and holes change the coefficient by 10 μV/K or more up to 10²¹ per cm³ at 300 K, up to 10²¹ at 600 K and up to 10²¹ at 900 K, and the second set's often at heavier doping and lower temperature too. Those values, of which some even have their sign reversed, hang on the overlap, and on giving electrons and holes the same relaxation time. r²SCAN can close a real gap. HSE06 gives these bands no gap.", "The bands have an overlap of 3.02 eV, against an overlap of 3.06 eV without spin–orbit coupling. A narrow gap or an overlap can change much with the method, and these results with it.", "Within 0.3 eV of their top, the valence bands have maxima at R (2 valleys). Valleys with a barrier of under 15 meV between them count as one. Where two bands cross, the interpolation can make the crossing look like a valley.", "The sums count the calculated bands' states within 1.2 eV of the band edges, with BoltzTraP2's limit on the Fermi function's argument (fd._FD_XMAX) set to 60. For the second set, our script finds the mean squared velocity at each energy in bins of 0.005 meV, on up to eight randomly shifted k-meshes.", "BoltzTraP2 interpolated the bands from 1,358 k-points that symmetry leaves distinct, and misses further points in and around the overlap by about 7 meV. The crystal's lattice planes lie up to 8.9 Å apart, so each k-point near a band edge was put on a line of 12 across the zone, at right angles to those planes. As a check, the sums were repeated with lines of half as many, and with a Fourier series that is smoother from one line to the next, and on a coarser mesh of the interpolated bands, each time with other random shifts. That changes the given tables of Seebeck coefficients and conductivities by 1% or less, with a coefficient's size taken as at least 86 μV/K and at most 500.", "If the real crystal has a gap, even HSE06 may leave it too narrow or closed, since the structure was relaxed without one, which can move the bonds that set it.", "The undoped values hang on the overlap, and the coefficient above all on the assumption that electrons and holes have the same relaxation time.", "No doping that was calculated gives the coefficient the carriers' own sign, so they have no power factor."]}, "run_times": {"this_property": ["r²SCAN single point, 2 runs (6 atoms): 6 s (64 k-points) and 12 s (512 k-points) on 4 vCPUs (AMD EPYC).", "r²SCAN single point with band energies (6 atoms, 294 k-points, bands at 144 k-points): 14 s on 4 vCPUs (AMD EPYC).", "r²SCAN+SOC single point with band energies, 4 runs (6 atoms, 294 k-points): from 12 s (bands at 32 k-points) to 33 s (bands at 259 k-points) on 16 vCPUs (AMD EPYC), summing to 98 s.", "r²SCAN+SOC single point with band energies, 3 runs (6 atoms, 294 k-points, bands at 225 k-points): 91 s to 1.9 min each on 4 vCPUs (Intel Xeon), summing to 5.0 min.", "BoltzTraP2, band interpolation and Boltzmann transport, 4 runs (6 atoms, 12 bands): from 42 s to 95 s (both of those: 1,358 irreducible k-points) on 4 vCPUs (AMD EPYC), summing to 4.2 min.", "BoltzTraP2, band interpolation and search for valleys (6 atoms, 12 bands, 689 irreducible k-points): 15 s on 4 vCPUs (Intel Xeon).", "Together these used 66 vCPU-minutes."]}}